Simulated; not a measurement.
{"formula": "Co2CrV3(PO4)6", "space_group": "P1", "property": "orbital make-up of the electronic states", "method": {"name": "r²SCAN+U (U = 2.3 eV on Co, 1 eV on Cr and 1 eV on V), with Löwdin's projections of the states", "program": "our DFT code", "known_error": "In our tests on eleven compounds of Cr to Ni, VASP's U, which acts on other orbitals than our DFT code's, gave the d states 1 to 9 points more of the valence edge, in one made the lowest empty state another band's, and moved the d states' centre up by up to 0.4 eV and the anion's p down by up to 0.6 in the five where those were compared, while another choice of orbitals often changes a share by 10 to 60% of itself."}, "notes": ["Our DFT code projects the states on free atoms' orbitals, made orthogonal by Löwdin's method, and our own script averages over energy, so counts and shares are approximate.", "A shell's centre is the mean energy of the middle 80% of its filled states, over all its element's atoms, and its marks are the means around their 10% and 90% points. Its count includes its share of the bonds, so a formally empty shell has one too.", "What a shell has below the lowest energy that is counted, as in the 2s bands of N, O and F, is left out, so its count can be short.", "Energies are from the valence-band top, and states are counted down to −12 eV. A shell may have gaps between its marks, so its centre is a mean and needn't be a level. Weight in a distant band can pull a mark far out, and the centre too.", "The U lowers the filled states of the shell that it acts on and raises the empty ones, so these figures depend on its size.", "The shares of the highest filled and the lowest empty state are means over any states that are degenerate with them. Those within 0.3 eV can differ, since a flatter band nearby can outweigh that state.", "The rest of the states lies in shells that aren't named, such as most elements' outer s, or in no orbital, as between the atoms. Most metals' empty p shells aren't projected on, so their neighbours' counts and shares take in part of that weight.", "The remaining notes are on the crystal's structure and ground state.", "In our tests on oxides, the gap in r²SCAN with a U missed measured ones by 0.5 eV on average, and was about as often too wide as too narrow.", "r²SCAN+U can choose the wrong magnetic order, or give one to a crystal that really has none.", "With a U, an order of the d orbitals can distort a crystal far more than it really does."], "caution": "The crystal's structure or ground state is in some doubt; see the notes after the results.", "values": {"filled_shells": {"Co 3d": {"electrons_per_atom": 7.1, "centre_eV": -4.16, "lower_mark_eV": -6.8, "upper_mark_eV": -2.1}, "Cr 3d": {"electrons_per_atom": 4.0, "centre_eV": -3.28, "lower_mark_eV": -7.3, "upper_mark_eV": -1.1}, "V 3d": {"electrons_per_atom": 3.0, "centre_eV": -3.88, "lower_mark_eV": -8.4, "upper_mark_eV": -0.2}, "P 3p": {"electrons_per_atom": 1.0, "centre_eV": -7.0, "lower_mark_eV": -8.3, "upper_mark_eV": -4.0}, "O 2p": {"electrons_per_atom": 5.0, "centre_eV": -4.8, "lower_mark_eV": -8.5, "upper_mark_eV": -2.3}}, "shares_within_0.3_eV_of_the_valence_band_top_percent": {"V 3d": 73, "O 2p": 22, "P 3p": 1, "the rest": 3}, "shares_within_0.3_eV_of_the_conduction_band_bottom_percent": {"V 3d": 74, "O 2p": 21, "P 3p": 1, "the rest": 3}, "shares_of_the_highest_filled_state_percent": {"V 3d": 71, "O 2p": 24, "P 3p": 1, "the rest": 2}, "shares_of_the_lowest_empty_state_percent": {"V 3d": 76, "O 2p": 19, "P 3p": 1, "the rest": 3}, "other_spins_edge_below_the_valence_band_top_eV": 1.73, "other_spins_edge_above_the_conduction_band_bottom_eV": 0.99, "top_and_bottom_have_opposite_spins": false}, "structure": {"cell": {"a": 8.381, "b": 8.392, "c": 8.415, "alpha": 60.81, "beta": 60.95, "gamma": 60.89}, "sites": [["Co", "1a", 0, 0, 0], ["Co", "1a", 0.4988, 0.4998, 0.5009], ["Cr", "1a", 0.6392, 0.6405, 0.6405], ["V", "1a", 0.1438, 0.1434, 0.1432], ["V", "1a", 0.3571, 0.3606, 0.3603], ["V", "1a", 0.8562, 0.8569, 0.856], ["P", "1a", 0.0401, 0.4581, 0.752], ["P", "1a", 0.2498, 0.9581, 0.5438], ["P", "1a", 0.4574, 0.7504, 0.04], ["P", "1a", 0.5426, 0.2503, 0.9562], ["P", "1a", 0.7505, 0.0396, 0.457], ["P", "1a", 0.9556, 0.5438, 0.2509], ["O", "1a", 0.0008, 0.383, 0.1821], ["O", "1a", 0.0601, 0.2586, 0.9155], ["O", "1a", 0.0848, 0.9397, 0.7412], ["O", "1a", 0.1132, 0.5079, 0.3151], ["O", "1a", 0.1812, 0.0032, 0.3828], ["O", "1a", 0.2383, 0.4485, 0.5938], ["O", "1a", 0.2583, 0.9133, 0.0629], ["O", "1a", 0.3111, 0.1165, 0.5104], ["O", "1a", 0.3808, 0.1815, 0.9999], ["O", "1a", 0.4093, 0.7602, 0.5559], ["O", "1a", 0.4484, 0.589, 0.2375], ["O", "1a", 0.4912, 0.6905, 0.8819], ["O", "1a", 0.5069, 0.3093, 0.1152], ["O", "1a", 0.5529, 0.4108, 0.759], ["O", "1a", 0.5904, 0.2374, 0.4469], ["O", "1a", 0.6169, 0.8211, 0.997], ["O", "1a", 0.69, 0.8816, 0.4903], ["O", "1a", 0.7411, 0.086, 0.935], ["O", "1a", 0.7577, 0.555, 0.4104], ["O", "1a", 0.8209, 0.995, 0.6171], ["O", "1a", 0.8817, 0.4934, 0.6906], ["O", "1a", 0.915, 0.0605, 0.2591], ["O", "1a", 0.938, 0.7422, 0.0867], ["O", "1a", 0.9954, 0.6176, 0.8237]], "relaxed_in": "r²SCAN+U (U = 2.3 eV on Co, 1 eV on Cr and 1 eV on V)", "starting_structure": "a calculated one from the Materials Project"}, "ground_state": {"method": "r²SCAN+U", "program": "our DFT code", "energy_above_hull_meV_per_atom": 10, "magnetic_order": "ferromagnetic", "kind_of_order_is_decided_in_this_method": false}, "notes_on_the_results": {"notes": ["The remaining notes are on the crystal's structure and ground state.", "The crystal's structure is within 0.1 Å of space group R3.", "The crystal's relaxation began in space group R3 with 36 atoms in the primitive cell, and didn't keep that symmetry.", "The magnetic order is undecided, since the lowest states are too close to rank with confidence.", "The electrons with a U may settle in several states, and this is the lowest that a search found in this cell."]}, "run_times": {"this_property": ["Our DFT code, r²SCAN+U single point with density of states (36 atoms, 5×5×5 k-mesh, 8×8×8 k-mesh for the density of states, spin-polarised): 11 min on 16 vCPUs (AMD EPYC)."]}}